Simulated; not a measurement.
{"step": "SiH3Br* → SiH3* + Br*", "face": "W(110)", "about": "Part of a network of reactions for the thermal atomic layer deposition of W on itself. The slab was cut from the crystal at rev-vdW-DF2's lattice (a = 3.172 Å), and is 6.7 Å thick, with its lowest 50% of atoms held. In rev-vdW-DF2's tests of this slab with Cl, CO and an adatom, a finer k-mesh than the energies' moved an energy of adsorption by up to 0.04 eV (2.1%), a wider cell (where the site was the same) by 0.010 eV (0.5%), and more held layers by 0.02 eV (0.8%), where the percentages are of those energies' mean size.", "method": "Plane-wave PAW DFT in our DFT code. rev-vdW-DF2 made the structures and vibrations, from starts that learned potentials proposed, and r²SCAN+rVV10, optB88-vdW and RPBE are single points on those structures. optB88-vdW is close kin to rev-vdW-DF2, so their agreement shows little, and RPBE has no dispersion, so it binds large fragments too weakly. A star marks what is adsorbed. Each fragment is alone in its cell on a clean face, where a film that grows is crowded and rough. Energies are electronic, with no zero-point energy unless they say so. The slab is W64, with its lowest 32 atoms held, in a cell of 1.14 nm² by 22.5 Å, with a dipole correction. Its k-mesh is 3×3 for structures and 3×3 for energies, which are extrapolated from a Gaussian smearing of 0.2 eV. Each energy had a search for lower electronic states. rev-vdW-DF2's also tested for a magnet, and the other methods have spin only where it found one. Wavenumbers are with the slab held still, so by the reduced mass the stretch of a bond to one of its atoms is too low, by up to about half where that atom is much the lighter. Reactants and products are each at their lowest found, and apart, from runs that aren't among those timed here. For a metal complex that any cycle doses, a whole silane, H2, O2, O3 and N2O, that is only among the forms in which it lands from the gas. Free molecules and solids were relaxed in rev-vdW-DF2 too, in cells and meshes of their own, and each method has one cutoff for them and the slab. Atoms count as bonded within 1.22 times the sum of their covalent radii plus 0.1 Å, and hollows of different stacking aren't told apart.", "search": "The learned potential PET-MAD began 18 scans and 40 guesses with the bonds half made, and refined the lowest, which it also tried at 24 other places. Another learned potential climbed from 32 copies of the lowest tops. DFT tried 1 of the lowest paths, and a lower one may exist. Moves between sites and conformers are taken to be faster than the step. One calculator jumped between all these structures, which is the likely cause of any warning on its trajectory's energy.", "known_errors": ["Against 15 barriers of small molecules on Ru, Rh, Ir and NiAl, derived from measurements (three are those of functionals that match molecular beams, one of them RPBE), the mean absolute error was 0.41 eV (46% of the mean size) in rev-vdW-DF2, 0.50 (55%) in r²SCAN+rVV10, 0.35 (39%) in optB88-vdW and 0.16 (18%) in RPBE. On average rev-vdW-DF2 put the 7 from the gas 0.56 eV (77%) too low, the 5 splittings on the surface 0.29 eV (31%) too low and the 3 recombinations 0.28 eV (22%) too high. In rev-vdW-DF2, 29 differences between them of over 0.2 eV (0.87 on average) were 58% off, and 86% had the right sign. So rev-vdW-DF2 missed our pass mark (0.2 eV and 25%, with differences under 50% off and 85% right in sign). RPBE met it. Trends between faces are barely tested. No measured case had a halogen, a precursor or a large ligand, or was on Mo or a silicide.", "A random 162 steps were searched again on PET-MAD alone, about three times as hard and from another seed. In rev-vdW-DF2 its top was over 0.1 eV lower (about 14% of a typical barrier) in 24, and that much higher in 11. Only 10 of the lower ones were converged saddles that lead to the products, and those were at most 0.5 eV lower.", "As a test of the program alone, VASP made r²SCAN+rVV10 single points on the same structures for 1099 steps of smaller fragments without spin. Its barriers differed from our DFT code's by a mean 0.004 eV (0.6% of their mean size), and by at most 0.03."], "outcome": "The top is a saddle that was converged on DFT's forces, with a negative curvature along its mode. DFT relaxations from its two sides gave the structures before and after it. Those could stop at 0.05 eV/Å, so either may be a shelf and no true minimum. The saddle's mode hardly changes the reacting Si–Br distance, so it's mainly another motion, such as a turn, a slide or an approach to the slab.", "top_above_the_reactants_eV": {"rev-vdW-DF2": 0.06, "r²SCAN+rVV10": 0.14, "optB88-vdW": 0.01, "RPBE": 0.23, "range": "0.22 eV, 200% of their mean size (0.13 eV without RPBE)"}, "top_above_the_free_molecule_eV": {"rev-vdW-DF2": -2.72, "r²SCAN+rVV10": -3.11, "optB88-vdW": -2.54, "RPBE": -1.86, "range": "1.25 eV, 49% of their mean size (0.57 eV without RPBE)", "signs": "agree"}, "reaction_energy_eV": {"rev-vdW-DF2": -1.03, "r²SCAN+rVV10": -1.1, "optB88-vdW": -1.03, "RPBE": -0.78, "range": "0.32 eV, 32% of their mean size (0.07 eV without RPBE)", "signs": "agree"}, "rates": {"about": "By transition-state theory, at kT/h over the highest in free energy of the top and the two sides, with no tunnelling, diffusion or count of equivalent paths. Where two fragments meet, a constant is per site, and is to be multiplied by both coverages. The adsorbate's atoms vibrate harmonically on a rigid slab, with imaginary modes and those under 50 cm⁻¹ raised to that, which understates the entropy of what is loosely bound.", "°C": [200, 300, 400], "forward": {"rev-vdW-DF2_zero_point_change_to_the_top_eV": -0.04, "rev-vdW-DF2_prefactor_over_the_top_at_300_°C_per_s": "1.2e+13", "log10_rate_constant_per_s": {"rev-vdW-DF2": [12.8, 12.9, 13.0], "r²SCAN+rVV10": [11.9, 12.2, 12.4], "optB88-vdW": [13.0, 13.1, 13.1], "RPBE": [11.0, 11.4, 11.7], "range": [2.0, 1.7, 1.4], "range_without_RPBE": [1.1, 0.9, 0.7]}}, "backward": {"rev-vdW-DF2_zero_point_change_to_the_top_eV": -0.05, "rev-vdW-DF2_prefactor_over_the_top_at_300_°C_per_s": "2.4e+13", "log10_rate_constant_per_s": {"rev-vdW-DF2": [2.3, 4.3, 5.7], "r²SCAN+rVV10": [0.7, 2.9, 4.5], "optB88-vdW": [2.5, 4.5, 5.8], "RPBE": [3.2, 5.0, 6.3], "range": [2.5, 2.1, 1.8], "range_without_RPBE": [1.8, 1.6, 1.3]}}, "from_the_gas": {"about": "Of an ideal gas that is trapped at every collision, and then either leaves or takes this step, on 15 sites a nm².", "collisions_per_site_and_s_at_10_Pa": [7700.0, 7000.0, 6400.0], "log10_chance_per_collision": {"rev-vdW-DF2": [0.0, 0.0, 0.0], "r²SCAN+rVV10": [0.0, 0.0, 0.0], "optB88-vdW": [0.0, 0.0, 0.0], "RPBE": [0.0, 0.0, 0.0], "range": [0.0, 0.0, 0.0], "range_without_RPBE": [0.0, 0.0, 0.0]}}}, "in_rev-vdW-DF2": {"apart": {"SiH3Br*": "Si to 3 W; H to 1 W (×3)", "Br*": "Br to 3 W", "SiH3*": "Si to 3 W; H to 1 W (×2)"}, "along_the_path": {"before": {"eV_against_the_top_on_the_structures_mesh": -0.01, "parting_Si1–Br5_Å": 2.44, "bonded": "Si to 2 W; H to 1 W (×2); Br to 1 W"}, "top": {"eV_against_the_top_on_the_structures_mesh": 0.0, "parting_Si1–Br5_Å": 2.44, "bonded": "Si to 3 W; H to 1 W (×2); Br to 1 W"}, "after": {"eV_against_the_top_on_the_structures_mesh": -0.87, "parting_Si1–Br5_Å": 3.22, "bonded": "Si to 3 W; H to 1 W; H to 2 W; Br to 3 W"}}, "at_the_top": {"bonds_to_the_slab_Å": {"Si1–W(s)": [2.46, 2.54, 3.18], "H3–W(s)": [1.87], "H4–W(s)": [1.82], "Br5–W(s)": [2.73]}, "own_bonds_Å": {"Si1–H2": 1.49, "Si1–H3": 1.72, "Si1–Br5": 2.44}, "bader_charge_e": -0.68, "bader_charges_e": {"Si1": 1.41, "H2": -0.62, "H3": -0.54, "H4": -0.37, "Br5": -0.57}, "work_function_eV": {"clean": 5.02, "with_it": 4.78}, "d_band_centre_of_the_bonded_atoms_when_clean_eV": 0.0, "largest_move_of_a_slab_atom_Å": 0.08, "wavenumbers_cm-1": "313i 41 63 110 225 255 350 356 474 654 666 1038 1478 1636 2151", "structure_Å": "Si1 0.00 0.00 2.10; H2 0.62 0.19 3.44; H3 -0.68 1.56 1.88; H4 0.95 -1.65 1.77; Br5 -2.15 -0.91 2.79; W(s) -2.15 -1.17 0.07; W(s) -0.30 1.47 0.05; W(s) 0.64 -1.19 0.04"}}, "notes": ["Past the top further bonds part, to give SiH2* + Br* + H*, so the path doesn't end at the equation's products, and any backward rate follows only from detailed balance."], "doubts": ["Some of these results are doubtful; see the notes after them."], "notes_on_the_results": {"doubts": ["On PET-MAD the molecule broke as it landed in 33 of 40 tries, so it probably also has a faster way to split than this one."]}, "run_times": ["a search for a fragment's poses with the learned potential PET-MAD (69 atoms): 181 s on 16 vCPUs (AMD EPYC).", "a search for a step's saddles with the learned potential PET-MAD (69 atoms): 875 s on 16 vCPUs (Intel Xeon).", "rev-vdW-DF2 search for a saddle and its ends in our DFT code, with the learned potential PET-MAD choosing the steps (69 atoms): 1,280 s on 16 vCPUs (Intel Xeon).", "rev-vdW-DF2 relaxation of a slab in our DFT code (64 atoms): 78 s on 16 vCPUs (Intel Xeon).", "rev-vdW-DF2 single point on a slab in our DFT code, with a search for lower electronic states, 3 runs (64 to 69 atoms): 35 to 755 s each on 16 vCPUs (AMD EPYC, Intel Xeon).", "r²SCAN+rVV10 single point on a slab in our DFT code, with a search for lower electronic states, 2 runs (64 to 69 atoms): 196 to 383 s each on 16 vCPUs (Intel Xeon).", "optB88-vdW single point on a slab in our DFT code, with a search for lower electronic states, 2 runs (64 to 69 atoms): 75 to 95 s each on 16 vCPUs (AMD EPYC, Intel Xeon).", "RPBE single point on a slab in our DFT code, with a search for lower electronic states, 2 runs (64 to 69 atoms): 36 s each on 16 vCPUs (AMD EPYC).", "searches for saddles and their ends with a learned potential, and not DFT (69 atoms): 20 s on one shared H100.", "rev-vdW-DF2 force constants of an adsorbate by finite differences in our DFT code (69 atoms): 2,140 s on 16 vCPUs (Intel Xeon)."]}